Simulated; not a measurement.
{"formula": "Ag6HgF12", "space_group": "R-3", "property": "magnetic ground state among collinear orders", "method": {"name": "r²SCAN", "program": "dft", "known_error": "On oxides and halides that come out as metals without a U in our tests, it told rightly whether a magnet has a net moment or is an antiferromagnet in 25 of 44, and gave moments to 32 of 38 that have no magnetic order. Its competing phases and elements may have used any of our builds. Put on one zero, their energies agreed within 0.13 meV per atom in nine of ten, but about one magnetic run in fifty ended in another state."}, "notes": ["The moments are spins alone, and a site's is that within a sphere whose radius is about 0.4 of its atom's shortest bond.", "A label such as F1 counts that element's sites, in the structure's order.", "The values with spin–orbit coupling rest on a further run, with no atom moved and the spins started along c. All the others leave it out.", "Without a U, r²SCAN can turn an insulating oxide or halide with moments into a metal.", "r²SCAN can give a metal moments that are too large, or that the real one lacks, and can choose the wrong order."], "caution": "Some of these results are doubtful; see the notes after them.", "structure": {"cell": {"a": 10.409, "c": 9.156}, "sites": [["Ag", "18f", 0.0465, 0.2543, 0.6485], ["Hg", "3a", 0, 0, 0], ["F", "18f", 0.016, 0.2316, 0.4046], ["F", "18f", 0.0417, 0.2045, 0.8753]], "relaxed_in": "r²SCAN", "starting_structure": "a calculated one from the Alexandria database"}, "values": {"magnetic_order": "ferromagnetic", "kind_of_order_is_decided_in_this_method": true, "net_moment_μB_per_formula_unit": 4.0, "magnetisation_T": 0.16, "site_moments_μB": {"Ag": 0.4, "Hg": 0.05, "F1": 0.16, "F2": 0.09}, "spin_polarisation_at_fermi_level_percent": -100, "whole_band_gap_of_the_insulating_spin_eV": 2.25, "with_spin_orbit": {"sizes_of_spin_moments_μB": {"Ag": 0.39, "F": 0.12}, "net_spin_moment_μB_per_formula_unit": 3.91}, "without_it_on_the_same_k_points": {"sizes_of_spin_moments_μB": {"Ag": 0.4, "F": 0.12}, "net_spin_moment_μB_per_formula_unit": 4.0}, "list_of_orders": [{"order": "parallel spins", "energy_meV_per_magnetic_atom": 0}, {"order": "spins opposed in 1/3 of the Ag–Ag pairs at 3.64 Å and none at 3.65 Å", "energy_meV_per_magnetic_atom": 7.0}, {"order": "spins opposed in none of the Ag–Ag pairs at 3.64 Å and 1/3 at 3.65 Å", "energy_meV_per_magnetic_atom": 10.8}, {"order": "spins opposed in half of the Ag–Ag pairs at 3.64 Å and half at 3.65 Å", "energy_meV_per_magnetic_atom": 11.0}, {"order": "spins opposed in all of the Ag–Ag pairs at 3.64 Å and all at 3.65 Å", "energy_meV_per_magnetic_atom": 22}]}, "ground_state": {"method": "r²SCAN", "program": "dft", "energy_above_hull_meV_per_atom": 39}, "notes_on_the_results": {"notes": ["By their coarse meshes of k-points, the list's energies can be several meV off.", "The polarisation is averaged over about 0.1 eV, and is negative since it favours the minority spin.", "This is the lowest state found from 11 collinear starts. The list's distances and energies, per Ag, are from rougher runs with fewer k-points, on the structure relaxed from parallel spins. With the full k-points, and relaxed only where that promised a gain, the best other state lies 6.9 meV per Ag higher. The list leaves out further states, from +14.8 up.", "It is a half-metal, with its gap in the majority spin."]}}